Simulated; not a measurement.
{"formula": "NiGa2O4", "space_group": "Imma", "property": "band gap and magnetic moments under pressure", "method": {"name": "r²SCAN+U (U = 2.4 eV on Ni), from cells of slightly less and more volume with the shape and atoms relaxed, at 0 K", "program": "dft", "known_error": "In our tests of r²SCAN on nine mostly stiff crystals without moments, the gap's dE/d ln V was on average 1.0 eV from the measured one and its dE/dP 7 meV per GPa, though a soft crystal's error per GPa can be many times that, and those tests say nothing of a magnet's slopes."}, "notes": ["The remaining notes are on the crystal's structure and ground state.", "In our tests on oxides of divalent Mn or Ni, the gap in r²SCAN with a U was mostly too narrow, by up to 1.8 eV.", "r²SCAN+U can choose the wrong magnetic order, or give one to a crystal that really has none."], "caution": "The crystal's structure or ground state is in some doubt; see the notes after the results.", "structure": {"cell": {"a": 5.79, "b": 5.909, "c": 8.256}, "sites": [["Ni", "4c", 0.25, 0.25, 0.25], ["Ga", "4a", 0, 0, 0], ["Ga", "4e", 0, 0.25, 0.6328], ["O", "8h", 0, 0.0066, 0.2369], ["O", "8i", 0.2352, 0.25, 0.0005]], "relaxed_in": "r²SCAN+U (U = 2.4 eV on Ni)", "starting_structure": "a calculated one from the Materials Project"}, "values": {"gap_slope_with_pressure_meV_per_GPa": 23.7, "gap_slope_with_log_volume_eV": -5.03, "least_direct_gap_slope_with_log_volume_eV": -5.03, "log_moment_slope_with_log_volume": 0.01, "hydrostatic_bulk_modulus_GPa": 212}, "ground_state": {"method": "r²SCAN+U", "program": "dft", "energy_above_hull_meV_per_atom": 6, "band_gap_eV": 2.05, "magnetic_order": "antiferromagnetic"}, "notes_on_the_results": {"notes": ["With 2% less and more volume (steps of 0.02 in ln V), and the shape and atoms relaxed, in the same magnetic order, the pressure changes by +4.42 and −4.05 GPa, which is a bulk modulus of 212 GPa. Each 1% of volume changes a by 0.36%, b by 0.33% and c by 0.31%.", "The r²SCAN+U gap changes by +101 meV when squeezed and by −100 meV when stretched, so dE/d ln V is −5.03 eV and dE/dP is 23.7 meV per GPa.", "The gap stays direct, so the least direct gap has nearly the same slope.", "The integral of the spin density's size, which is 0.29 μB per atom, changes by −0.02% when squeezed and by +0.01% when stretched, so d ln m/d ln V is 0.01.", "The remaining notes are on the crystal's structure and ground state.", "The crystal lies 6 meV per atom above another structure of this formula, one from OQMD in space group P4_122."]}, "run_times": {"this_property": ["r²SCAN+U relaxation in a fixed cell, 6 runs (28 atoms, 150 k-points, spin-polarised): from 22 s (2 steps) to 43 s (4 steps) on 16 vCPUs (AMD EPYC), summing to 3.1 min.", "r²SCAN+U single point with band energies, 3 runs (28 atoms, 150 k-points, bands at 47 k-points, spin-polarised): 18 to 26 s each on 16 vCPUs (AMD EPYC), summing to 69 s.", "Together these used 69 vCPU-minutes."]}}